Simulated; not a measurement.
{"film": "TiSi2", "face": "C49-TiSi₂(021)", "precursor": "TiCl4", "co_reactants": ["SiH3CH3"], "about": "A calculated cycle of thermal atomic layer deposition (ALD), in growth on one face of the film itself, so it says nothing of nucleation on another material. Its values are calculated, and use a measurement only where they say so. The precursor and the process may never have been tried, and volatility wasn't calculated. * marks an adsorbed species, (g) a gas and (s) a solid. Formulas show which atoms are joined, and no multiple bonds.", "caveat": "In rev-vdW-DF2's tests of this slab with Cl, CO and an adatom, a finer k-mesh than the energies' moved an energy of adsorption by up to 0.010 eV (0.7%), a wider cell (where the site was the same) by 0.01 eV (0.8%), and more held layers by 0.04 eV (3.3%), where the percentages are of those energies' mean size. By rev-vdW-DF2's static energies this ending would take up more Si even at the film's Si-poor limit, so a lone fragment here binds to a face that would probably be partly covered. The solid TiSi2 of a cycle's reactions is the usual form, against which this one's static energy is -0.015 eV an atom in rev-vdW-DF2. The film is taken to be this form of the crystal, though it may grow in another, or be amorphous.", "series": ["Thermal ALD on C49-TiSi₂(021) with SiH3CH3, in which the metal's precursor changes", "Thermal ALD on C49-TiSi₂(021) from TiCl4, in which the co-reactant changes", "Thermal ALD from TiCl4 and SiH3CH3, in which the film or its face changes"], "conditions": "TiCl4 at 10 Pa for 2 s, then SiH3CH3 at 100 Pa for 10 s, each followed by 5 s in vacuum.", "method": {"slab": "The slab was cut from the crystal at rev-vdW-DF2's lattice (a = 3.537, b = 13.585, c = 3.572 Å), and is 8.6 Å thick, with its lowest 56% of atoms held and Si outermost. In rev-vdW-DF2 it had the lowest surface energy, by only 0.1%, of 34 endings of 9 low-index faces that aren't polar, each in its smallest cell, at chemical potentials midway between those of the film's equilibria with its two neighbouring solids.", "dft": "Plane-wave PAW DFT in our DFT code. Each adsorbed fragment and each step was calculated alone on a slab about 11 to 14 Å wide. Learned potentials proposed poses and paths, and rev-vdW-DF2 gave the structures and the adsorbates' harmonic vibrations. r²SCAN+rVV10, optB88-vdW and RPBE are single points on those. optB88-vdW is close kin to rev-vdW-DF2, so their agreement shows little. RPBE has no dispersion, and can leave a molecule unbound on those structures, which acts as a false barrier to its landing, so its kinetics means little for bulky precursors.", "network": "The steps were listed by rule: the loss of each ligand, the scissions of small fragments, chosen transfers of H and of ligands, and the ways to volatile products. A step outside that list may be faster. A metal complex or silane that any of our cycles doses is taken only in the pose in which it lands, even where a step makes it on the face. Some have a form that is lower by 0.2 to about 2 eV, so such a step can be far too slow. No step here joins C* to C2*, which can matter. ", "rates": "Harmonic transition-state theory, on the adsorbates' own modes less a saddle's lowest, with those under 50 cm⁻¹ raised to that, and ideal gases with their full entropy. There's no tunnelling, and equivalent paths count once. Diffusion and a molecule's landing in its adsorbed state are assumed to have no barrier. An atom joins or leaves a solid, with no barrier, as a bare adatom. On a flat face a lone one usually lies well above the solid, so the last ligand may leave more easily at a real step or island. A metal atom can also do so with one of the face's O, as at a kink, and in a further run with one halogen. Either can give etching, which may or may not be real. Where DFT's layers of a compound film's own elements, or of Al or Zn, gather into islands, atoms also pass straight between those and the solids, which can speed etching as well as growth, though a step's values are a lone adatom's. Other atoms first have to leave theirs.", "simulation": "Our own mean-field rate equations, with 15 sites a nm² and nothing fitted to measurements, ran from the clean face for up to 100 cycles. Residues can go on building up for thousands, so even a growth that isn't marked as still changing may later fall, or stop. By-products never return, one with a metal, Si or B but no C or H leaves no faster than its vapour pressure in that functional allows (where it isn't also a reactant, and the calculated solids and 100 Pa of O2 can make it up; RPBE's is often many powers of ten above the others', and can give false etching), and the face keeps its structure. In a cycle, residues stay on top and block the face, and a solid that their chemical potentials favour is only noted. The precursor was also run by itself, on the steps that all its cycles on this face share, and once more with its metal's carbides, nitrides, oxides and phosphides free to grow and one atomic layer of the film within reach. Any carbon of its own can also become graphite, with no barrier, in a third such run, and in no other. In those three its own O, and its N except on a nitride, are crowded as its other fragments are. No other solid has a surface of its own, so the model can miss the growth of an oxide that ends a real window. The cycles ended sooner only where they repeated exactly, or were very slow to integrate. Any others are marked as still changing if their deposit varied by over 5% plus 0.005 atoms a nm² in the last 30, unless they swing. A swing's mean can depend on the time steps. The metal and each calculated compound of the film's two elements can grow, with no barrier to nucleation or to mixing, though a bare metal atom reaches a compound only through its pure solid, and one atomic layer of the earlier film can react in each cycle, or in the whole of a reactant's run by itself. Many windows rest on that depth. Si or B that nothing takes up stays adsorbed, so its dose limits itself by assumption. Bare foreign adatoms that are under 1e-20 a site name no solid, unless the face also holds islands of them, or bare carbon chains.", "crowding": "A fragment's binding weakens as in DFT's layers of it, or of one with the same two or more atoms other than H, and steeply beyond the densest, which a small cell can make too sharp for a large ligand. Any other, and NH3, is raised by the layer's spreading pressure times its van der Waals footprint, and if it's volatile by at most its binding. Any attraction in DFT's layers is left out, unless single atoms gather into islands. A gas with a calculated vapour pressure counts as volatile above 1e-4 Pa, a sharp switch that can itself start or stop the growth. Only this cycle's own layers lend their curves, so another cycle on this face may crowd the same fragment differently. A molecule that may lie on top of the layer takes almost no room, so one that evaporates slowly can pile up past a layer. A metal complex's saddle is raised as its reactants are, and any other by the mean of its two sides. There are no hydrogen bonds between unlike species, so NH3 and H2O are hindered too much. In 5678 of our rev-vdW-DF2 calculations of a fragment or a saddle in a layer of another, made after this rule was chosen, the mean rise was 0.52 eV, and 0.80 eV by this rule, whose mean error was 0.50 eV (77% of the rises' mean size). 40% of those layers were of O, CO, Cl or F, and 75% on pure metals. A full layer can jam, since a step's products need their whole size in it, which can give a false lack of growth. Growth can be very sensitive to those sizes: making one residue 7% smaller cut one cycle's a hundredfold, and giving fragments that differ only in H their own sizes, in place of one, moved some onsets by over 200 K, in several functionals alike. The model also assumes that H crowds only H, that bare metal atoms crowd only each other, that a co-reactant's own O, N, halogen, Si, B, Al or Zn species crowd only each other (but for O beside a halide or oxide precursor), and that all the rest crowd each other. In DFT's layers those groups do crowd each other. The assumption stands in for a real layer's defects and for reactions on top of it, so the groups' amounts can add up to more than a real face holds. One further run has a single group."}, "checks_against_measurements": ["This model missed our pass mark against published processes (70% of each outcome right, and temperatures within 50 K, better than guessing their median and 75% in order). So did an earlier version, whose cases guided its changes. It ran at its own doses, on flat faces, and is fitted to no case, but wasn't built blind to any. Growth counted, self-limited or not, at any temperature that the paper tried, unless one foreign solid stayed favoured. The figures are rev-vdW-DF2's. Its new cases are too few for a pass. Of 6 processes that grew the metal, it grew it in 3, but all of those are just old cases with one more dose. In 6 that grew an oxide or a nitride, it grew no metal, but nothing else either. For 7 precursors, its temperatures of decomposition were a mean 219 K from the published ones (42% of the absolute temperature; +162 K with its sign), or 120 K (23%; +40 K) if their carbon can become graphite, against 85 K for guessing their median. Many of the published ones are only upper bounds, and one is disputed. On the old cases, which are no test of the changes, it grew the metal in 19 of the 24 that did (RPBE in 4, and rev-vdW-DF2 in 2 if every adsorbate crowds every other), and wrongly in 3 of the 11 that didn't. It was off by 78 K (16%; +58 K) in 18 lowest reported temperatures of growth, against 47 K for guessing, and by 267 K (50%; +255 K) in 8 of decomposition, or 126 K (24%; +37 K) with graphite, against 86 K. Temperatures outside 50 to 650 °C count as those ends, and without graphite 9 of the 15 precursors didn't decompose below 650 °C. Most of the processes that grew the metal burn the ligands of Ru, Rh or Ir, and none confirms the model's growth from a chloride, or of a silicide or an aluminide.", "The model also missed our pass mark on published processes for Co, Cu, Ni, Pt, W and four nitrides, with no silicide or aluminide among them. They were listed beforehand, but the model was then changed after runs on closely related cycles, and a few weren't calculated. In rev-vdW-DF2 it grew the metal in 13 of 15 that did (7 if every adsorbate crowds every other, and 4 in RPBE), though two of those were only a Cu precursor's own decomposition. The count stayed at 13 until more of nitrogen's steps were added, which made it 14, but that came after these results had been seen, so the gain is no test. It grew the metal in just 2 of 12 more that had been set aside as poorer tests. It grew a conducting nitride in 2 of 10 that did, and only from 450 °C. Of 28 that gave an oxide, another nitride or nothing, it wrongly grew the conductor in 11 (4 with that crowding), and nothing in 14. With O₂ or O₃ as the only co-reactant, all 12 processes of Co, Cu, Ni and W really gave oxides, but it gave the metal in 7. It was off by a mean 122 K (23% of the absolute temperature; +89 K with its sign) in 11 lowest reported temperatures of growth, most of all on the nitrides, against 79 K for guessing their median. In 11 temperatures of decomposition, many only bounds and none on Cu or Ni, it was off by 264 K (51%; +264 K), or 135 K (26%; +84 K) with graphite, against 66 K. Those figures count as 650 °C the 2 that didn't grow below that, and the 7 that didn't decompose (1 with graphite).", "Against the tabulated enthalpies of 26 whole reactions of 12 precursors (halides, carbonyls and RuO₄), for each molecule of precursor, the mean absolute error was 1.57 eV (47% of the mean size) in rev-vdW-DF2, 1.59 (47%) in r²SCAN+rVV10, 1.94 (57%) in optB88-vdW and 1.76 (52%) in RPBE. Every one was too far uphill in every method, so the methods' spread doesn't show this error. VASP repeated three of them in all but RPBE, and was a further 0.05 to 0.36 eV uphill (2% to 13% of the error). In rev-vdW-DF2, 93 differences between them of over 0.3 eV (5.1 on average) were 15% off, and 95% had the right sign. So rev-vdW-DF2 missed our pass mark (0.5 eV and 15%). For 3 that burn two precursors' ligands, the mean absolute error was 5.53 eV (8.9% of the mean size) in rev-vdW-DF2, 4.46 (7.1%) in r²SCAN+rVV10, 5.67 (9.1%) in optB88-vdW and 4.88 (7.8%) in RPBE. So rev-vdW-DF2 missed our pass mark (the same).", "Against 15 barriers of small molecules on Ru, Rh, Ir and NiAl, derived from measurements (three are those of functionals that match molecular beams, one of them RPBE), the mean absolute error was 0.41 eV (46% of the mean size) in rev-vdW-DF2, 0.50 (55%) in r²SCAN+rVV10, 0.35 (39%) in optB88-vdW and 0.16 (18%) in RPBE. On average rev-vdW-DF2 put the 7 from the gas 0.56 eV (77%) too low, the 5 splittings on the surface 0.29 eV (31%) too low and the 3 recombinations 0.28 eV (22%) too high. In rev-vdW-DF2, 29 differences between them of over 0.2 eV (0.87 on average) were 58% off, and 86% had the right sign. So rev-vdW-DF2 missed our pass mark (0.2 eV and 25%, with differences under 50% off and 85% right in sign). RPBE met it. Trends between faces are barely tested. No measured case had a halogen, a precursor or a large ligand, or was on Mo or a silicide.", "Against 9 binding energies of H, O and small molecules on Ru, Rh and Ir, derived from measurements, the mean absolute error was 0.33 eV (29% of the mean size) in rev-vdW-DF2, 0.49 (43%) in r²SCAN+rVV10, 0.33 (29%) in optB88-vdW and 0.29 (25%) in RPBE. In rev-vdW-DF2, all of them were too strong. RPBE's error is mostly that of NH₃ and two alkanes, which it binds too weakly or not at all. In rev-vdW-DF2, 7 differences between them of over 0.2 eV (0.61 on average) were 25% off, and 100% had the right sign. So rev-vdW-DF2 missed our pass mark (0.2 eV and 25%, with differences under 50% off and 85% right in sign). Trends between faces are barely tested. No measured case had a halogen, a precursor or a large ligand, or was on Mo or a compound."], "this_network": {"fragments": 48, "steps": {"with a saddle": 70, "with no saddle on their lowest proposed path": 1, "with an estimated top": 2, "dropped, since a fragment of theirs falls apart by itself": 1}, "layers": 12}, "how_steps_are_given": "Each functional's list is the reaction energy and the barrier (electronic, in eV), and log10 of the rate constant per second at 200, 300 and 400 °C. All are for the bare face, and count from reactants that lie apart, so crowding changes them. A rate is the constant times each reactant's coverage, and a landing's is for one site at its dose's pressure. The bonds and the prefactor are rev-vdW-DF2's, and the prefactor goes with the electronic barrier at 300 °C. The lists of fastest steps rank only scissions, chosen transfers and desorption, and not additions or most other reverse steps, which may be faster.", "cycle": {"simulation": "rev-vdW-DF2's at 425 °C", "outcome": "self-limited growth, with solid C favoured", "its last cycle's balance for each Ti atom, to two figures, without traces but with side reactions, which an endless supply of gas can make huge": "4.8 TiCl4(g) + 5.9 SiH3CH3(g) → TiSi2(s) + 3.8 TiCl3(g) + 3.9 SiCl2(g) + 3 C2H2(g) + 15 H2(g)", "route": "One closed route along that cycle's net flows, for one unit of TiSi2. Others run beside it, so its net reaction needn't be the balance.", "net": {"reaction": "TiCl4(g) + 4 SiH3CH3(g) → TiSi2(s) + 2 SiCl2(g) + 2 C2H2(g) + 10 H2(g)", "electronic energy, and free energy at 200, 300 and 400 °C with each gas at 1 bar, in eV": {"rev-vdW-DF2": [10.35, 4.08, 3.01, 1.92], "r²SCAN+rVV10": [11.97, 5.69, 4.63, 3.54], "optB88-vdW": [10.76, 4.49, 3.42, 2.33], "RPBE": [10.71, 4.44, 3.37, 2.28]}, "agreement": "The functionals agree on the sign at 300 °C, where they differ by up to 1.62 eV, or 45% of its mean size.", "by_other_methods": {"about": "Enthalpy at 298 K, partly from measurement. The gases and the solid's free atoms are in each method, in Gaussians, with rev-vdW-DF2's vibrations. The atoms condense by their elements' measured enthalpies of sublimation (CRC Handbook, 2000), and a compound forms from its elements in rev-vdW-DF2. It has no spin–orbit coupling, whose lowering of a heavy atom would put deposition further downhill. No rate or simulation uses it. Against the tabulated enthalpies of 12 reductions of gaseous halides and oxides by H₂, the mean absolute error was 0.46 eV (20% of the mean size) in ωB97M-V, 0.55 (23%) in ωB97M(2) and 0.35 (15%) in CCSD(T). So ωB97M-V missed our pass mark (0.5 eV and 15%). On the 26 reactions by which the slabs' methods were checked, the mean absolute error was 0.72 eV (21% of the mean size) in ωB97M-V, 0.85 (25%) in ωB97M(2) and 0.32 (9.4%) in CCSD(T). On the 3 that burn ligands, the mean absolute error was 1.68 eV (2.7% of the mean size) in ωB97M-V, 1.68 (2.7%) in ωB97M(2) and 0.32 (2.1%) in CCSD(T) (on the 1 that gave a value). No scored case had Rh or Ir.", "enthalpy_at_25_°C_eV": {"CCSD(T)": 9.05, "ωB97M-V": 8.87, "ωB97M(2)": 9.35}}}, "doses": [{"dose": "TiCl4", "sum": "TiCl4(g) + 4 Si* → TiSi2(s) + 2 SiCl2(g)", "steps": [{"step": "TiCl4(g) → TiCl4*", "rev-vdW-DF2": [-0.44, 0.0, 3.8, 3.7, 3.7], "r²SCAN+rVV10": [-0.45, 0.0, 3.8, 3.7, 3.7], "optB88-vdW": [-0.56, 0.0, 3.8, 3.7, 3.7], "RPBE": [0.24, 0.24, -2.0, -1.3, -0.8]}, {"step": "TiCl4* → TiCl3* + Cl*", "rev-vdW-DF2": [-1.39, 0.0, 12.5, 12.4, 12.3], "r²SCAN+rVV10": [-1.55, 0.0, 12.9, 12.7, 12.6], "optB88-vdW": [-1.29, 0.02, 11.7, 11.8, 11.8], "RPBE": [-0.34, 0.54, 6.2, 7.2, 7.9], "bonds_at_the_saddle": "Ti–Cl 2.37 Å", "log10_prefactor": 12.4}, {"step": "TiCl3* → TiCl2* + Cl*", "rev-vdW-DF2": [-0.18, 0.45, 8.2, 9.0, 9.6], "r²SCAN+rVV10": [-0.18, 0.53, 7.3, 8.3, 9.0], "optB88-vdW": [-0.02, 0.43, 8.4, 9.2, 9.7], "RPBE": [-0.4, 0.09, 12.0, 12.2, 12.3], "bonds_at_the_saddle": "Ti–Cl 3.35 Å", "log10_prefactor": 13.0}, {"step": "TiCl2* → TiCl* + Cl*", "rev-vdW-DF2": [-0.32, 0.29, 9.6, 10.2, 10.5], "r²SCAN+rVV10": [-0.4, 0.14, 11.2, 11.5, 11.7], "optB88-vdW": [-0.3, 0.27, 9.9, 10.4, 10.7], "RPBE": [-0.35, 0.02, 12.5, 12.6, 12.6], "bonds_at_the_saddle": "Ti–Cl 3.16 Å", "log10_prefactor": 12.7}, {"step": "TiCl* → Ti* + Cl*", "rev-vdW-DF2": [0.67, 1.21, -0.9, 1.4, 2.9], "r²SCAN+rVV10": [0.66, 1.35, -2.4, 0.1, 1.9], "optB88-vdW": [0.74, 1.2, -0.8, 1.4, 3.0], "RPBE": [0.89, 1.53, -4.3, -1.5, 0.5], "bonds_at_the_saddle": "Ti–Cl 2.95 Å", "log10_prefactor": 12.0}, {"step": "Cl* + Si* → SiCl*", "times": "2", "rev-vdW-DF2": [0.18, 0.89, 3.2, 4.9, 6.0], "r²SCAN+rVV10": [0.22, 1.03, 1.7, 3.6, 4.9], "optB88-vdW": [0.23, 0.97, 2.3, 4.1, 5.4], "RPBE": [-0.05, 0.72, 5.0, 6.3, 7.2], "bonds_at_the_saddle": "Si–Cl 2.57 Å", "log10_prefactor": 12.7}, {"step": "SiCl* + Cl* → SiCl2*", "times": "2", "rev-vdW-DF2": [0.72, 1.12, 0.7, 2.8, 4.3], "r²SCAN+rVV10": [0.73, 1.32, -1.5, 1.0, 2.7], "optB88-vdW": [0.6, 1.06, 1.4, 3.3, 4.7], "RPBE": [0.56, 1.22, -0.4, 1.9, 3.5], "bonds_at_the_saddle": "Si–Cl 2.38 Å", "log10_prefactor": 12.6}, {"step": "SiCl2* → SiCl2(g)", "times": "2", "rev-vdW-DF2": [2.13, 2.13, -4.8, -1.1, 1.5], "r²SCAN+rVV10": [2.53, 2.53, -9.1, -4.6, -1.5], "optB88-vdW": [2.08, 2.08, -4.3, -0.7, 1.9], "RPBE": [1.49, 1.49, 2.0, 4.5, 6.3], "log10_prefactor": 17.6}, {"step": "Ti* → Ti(s)", "reaction_energy_eV": {"rev-vdW-DF2": 0.47, "r²SCAN+rVV10": 0.6, "optB88-vdW": 0.43, "RPBE": 0.49}}, {"step": "1/2 Ti(s) + Si* → 1/2 TiSi2(s)", "times": "2", "reaction_energy_eV": {"rev-vdW-DF2": -0.81, "r²SCAN+rVV10": -0.82, "optB88-vdW": -0.71, "RPBE": -0.78}}]}, {"dose": "SiH3CH3", "sum": "4 SiH3CH3(g) → 2 C2H2(g) + 10 H2(g) + 4 Si*", "steps": [{"step": "SiH3CH3(g) → SiH3CH3*", "times": "4", "rev-vdW-DF2": [-0.33, 0.0, 5.1, 5.0, 4.9], "r²SCAN+rVV10": [-0.33, 0.0, 5.1, 5.0, 4.9], "optB88-vdW": [-0.35, 0.0, 5.1, 5.0, 5.0], "RPBE": [0.3, 0.3, -1.1, -0.4, 0.2]}, {"step": "SiH3CH3* → SiH2CH3* + H*", "times": "4", "note": "Its top is the highest of several saddles.", "rev-vdW-DF2": [-1.14, 0.06, 11.8, 11.8, 11.8], "r²SCAN+rVV10": [-1.33, 0.0, 12.8, 12.6, 12.5], "optB88-vdW": [-1.06, 0.17, 10.6, 10.8, 10.9], "RPBE": [-1.01, 0.19, 10.4, 10.6, 10.8], "bonds_at_the_saddle": "Si–H 1.90 Å", "log10_prefactor": 12.3}, {"step": "SiH2CH3* → SiHCH3* + H*", "times": "4", "rev-vdW-DF2": [-0.07, 0.38, 9.5, 10.1, 10.5], "r²SCAN+rVV10": [-0.2, 0.41, 9.1, 9.8, 10.2], "optB88-vdW": [0.02, 0.47, 8.5, 9.2, 9.8], "RPBE": [-0.02, 0.46, 8.7, 9.4, 9.9], "bonds_at_the_saddle": "Si–H 1.83 Å", "log10_prefactor": 13.4}, {"step": "SiHCH3* → SiCH3* + H*", "times": "4", "rev-vdW-DF2": [-0.45, 0.24, 11.6, 12.0, 12.3], "r²SCAN+rVV10": [-0.46, 0.37, 10.2, 10.9, 11.3], "optB88-vdW": [-0.38, 0.32, 10.7, 11.3, 11.6], "RPBE": [-0.47, 0.24, 11.7, 12.0, 12.3], "bonds_at_the_saddle": "Si–H 2.17 Å", "log10_prefactor": 14.1}, {"step": "SiCH3* → CH3* + Si*", "times": "4", "rev-vdW-DF2": [0.03, 1.55, -3.1, -0.3, 1.7], "r²SCAN+rVV10": [-0.02, 1.71, -4.7, -1.6, 0.6], "optB88-vdW": [-0.01, 1.57, -3.4, -0.5, 1.6], "RPBE": [0.24, 1.6, -3.6, -0.7, 1.4], "bonds_at_the_saddle": "C–Si 2.29 Å", "log10_prefactor": 13.4}, {"step": "CH3* → CH2* + H*", "times": "4", "rev-vdW-DF2": [0.42, 0.92, 4.4, 5.9, 6.9], "r²SCAN+rVV10": [0.42, 1.0, 3.5, 5.1, 6.3], "optB88-vdW": [0.41, 0.94, 4.1, 5.7, 6.7], "RPBE": [0.51, 1.01, 3.4, 5.1, 6.2], "bonds_at_the_saddle": "C–H 1.79 Å", "log10_prefactor": 13.9}, {"step": "CH2* → CH* + H*", "times": "4", "rev-vdW-DF2": [-0.33, 0.75, 6.2, 7.3, 8.2], "r²SCAN+rVV10": [-0.45, 0.84, 5.2, 6.6, 7.5], "optB88-vdW": [-0.29, 0.82, 5.4, 6.8, 7.7], "RPBE": [-0.23, 0.87, 4.9, 6.3, 7.3], "bonds_at_the_saddle": "C–H 1.64 Å", "log10_prefactor": 14.0}, {"step": "2 H* → H2*", "times": "10", "note": "Its top is the highest of several saddles.", "rev-vdW-DF2": [0.77, 0.95, 3.6, 5.5, 6.8], "r²SCAN+rVV10": [0.99, 1.16, 1.5, 3.7, 5.3], "optB88-vdW": [0.72, 0.92, 4.0, 5.9, 7.1], "RPBE": [0.57, 0.84, 4.9, 6.5, 7.7], "bonds_at_the_saddle": "H–H 0.77 Å", "log10_prefactor": 13.9}, {"step": "H2* → H2(g)", "times": "10", "rev-vdW-DF2": [0.05, 0.05, 11.1, 11.0, 11.0], "r²SCAN+rVV10": [0.04, 0.04, 11.2, 11.1, 11.0], "optB88-vdW": [0.06, 0.06, 11.0, 10.9, 10.9], "RPBE": [-0.01, 0.0, 11.7, 11.5, 11.4], "log10_prefactor": 11.5}, {"step": "C2H2* → C2H2(g)", "times": "2", "rev-vdW-DF2": [2.42, 2.42, -7.8, -3.4, -0.4], "r²SCAN+rVV10": [2.62, 2.62, -9.9, -5.2, -1.9], "optB88-vdW": [2.34, 2.34, -6.9, -2.7, 0.2], "RPBE": [1.76, 1.76, -0.8, 2.3, 4.5], "log10_prefactor": 17.8}, {"step": "CHC* → C2* + H*", "times": "2", "rev-vdW-DF2": [0.37, 1.25, 1.1, 3.2, 4.7], "r²SCAN+rVV10": [0.26, 1.29, 0.8, 2.9, 4.5], "optB88-vdW": [0.4, 1.29, 0.8, 2.9, 4.5], "RPBE": [0.35, 1.34, 0.1, 2.4, 4.0], "bonds_at_the_saddle": "C–H 1.50 Å", "log10_prefactor": 14.2}, {"step": "C2* → 2 C*", "times": "2", "rev-vdW-DF2": [-0.84, 0.88, 4.4, 6.0, 7.1], "r²SCAN+rVV10": [-0.97, 0.98, 3.3, 5.1, 6.4], "optB88-vdW": [-0.97, 0.83, 4.9, 6.4, 7.5], "RPBE": [-0.67, 1.02, 2.9, 4.7, 6.0], "bonds_at_the_saddle": "C–C 1.94 Å", "log10_prefactor": 13.7}, {"step": "CH* + C* → CHC*", "times": "4", "rev-vdW-DF2": [0.67, 1.46, -2.6, 0.1, 2.0], "r²SCAN+rVV10": [0.9, 1.62, -4.4, -1.4, 0.7], "optB88-vdW": [0.71, 1.52, -3.3, -0.5, 1.5], "RPBE": [0.62, 1.4, -2.0, 0.6, 2.4], "bonds_at_the_saddle": "C–C 1.98 Å", "log10_prefactor": 12.9}, {"step": "CHC* + H* → C2H2*", "times": "2", "rev-vdW-DF2": [-0.1, 0.41, 8.8, 9.5, 10.0], "r²SCAN+rVV10": [-0.15, 0.45, 8.3, 9.1, 9.7], "optB88-vdW": [-0.12, 0.44, 8.4, 9.2, 9.7], "RPBE": [-0.25, 0.41, 8.7, 9.5, 10.0], "bonds_at_the_saddle": "C–H 1.56 Å", "log10_prefactor": 13.1}]}]}, "competing_reactions": {"fastest_steps_of_each_reactant_and_ligand": {"TiCl4*": [{"step": "TiCl4* → TiCl3* + Cl*", "values": "as above"}, {"step": "TiCl4* → TiCl4(g)", "rev-vdW-DF2": [0.44, 0.44, 11.6, 12.2, 12.6], "r²SCAN+rVV10": [0.45, 0.45, 11.5, 12.1, 12.5], "optB88-vdW": [0.56, 0.56, 10.3, 11.2, 11.7], "RPBE": [-0.24, 0.0, 13.0, 13.1, 13.1], "log10_prefactor": 16.1}, {"step": "TiCl4* + Si* → TiCl3* + SiCl*", "note": "Its top is the highest of several saddles.", "rev-vdW-DF2": [-1.22, 0.27, 8.7, 9.2, 9.5], "r²SCAN+rVV10": [-1.34, 0.34, 8.0, 8.6, 9.0], "optB88-vdW": [-1.06, 0.39, 7.4, 8.1, 8.6], "RPBE": [-0.39, 0.72, 3.8, 5.2, 6.1], "bonds_at_the_saddle": "Ti–Cl 2.74 Å, Cl–Si 2.24 Å", "log10_prefactor": 11.6}], "SiH3CH3*": [{"step": "SiH3CH3* → SiH3CH3(g)", "rev-vdW-DF2": [0.33, 0.33, 12.5, 12.9, 13.1], "r²SCAN+rVV10": [0.33, 0.33, 12.5, 13.0, 13.1], "optB88-vdW": [0.35, 0.35, 12.3, 12.8, 13.1], "RPBE": [-0.3, 0.0, 13.0, 13.1, 13.1], "log10_prefactor": 15.8}, {"step": "SiH3CH3* → SiH2CH3* + H*", "values": "as above"}, {"step": "SiH3CH3* → SiH3* + CH3*", "rev-vdW-DF2": [-1.11, -3.2, -0.6, 1.2], "r²SCAN+rVV10": [-1.31, 1.51, -3.8, -1.1, 0.8], "optB88-vdW": [-1.02, 1.56, -4.3, -1.5, 0.5], "RPBE": [-0.85, 1.64, -5.2, -2.2, -0.2], "bonds_at_the_saddle": "C–Si 2.29 Å", "log10_prefactor": 12.2}]}, "the_precursor_alone": {"about": "One dose and purge of the precursor on the clean face at 400 °C, in rev-vdW-DF2's simulation.", "gases_given_off_less_taken_up_per_nm2": {"TiCl4(g)": -2.2, "TiCl3(g)": 2.0, "SiCl2(g)": 0.03}, "left_on_each_nm2": {"Si*": 3.8, "Cl*": 2.5, "TiCl*": 0.3}, "one_of_its_routes": "TiCl4(g) → TiCl3(g) + Cl*", "steps": [{"step": "TiCl4(g) → TiCl4*", "values": "as above"}, {"step": "TiCl4* → TiCl3* + Cl*", "values": "as above"}, {"step": "TiCl3* → TiCl3(g)", "rev-vdW-DF2": [2.46, 2.46, -7.1, -2.7, 0.3], "r²SCAN+rVV10": [2.42, 2.42, -6.6, -2.3, 0.6], "optB88-vdW": [2.48, 2.48, -7.3, -2.9, 0.2], "RPBE": [0.9, 0.9, 9.5, 11.0, 12.0], "log10_prefactor": 18.9}]}, "by_thermodynamics": {"about": "Each reactant's most favourable overall reaction by itself or with the film, whatever its rate, among the calculated solids and this network's gases, by rev-vdW-DF2's free energy at 300 °C.", "TiCl4": "none", "SiH3CH3": {"reaction": "SiH3CH3(g) → SiC(s) + 3 H2(g)", "electronic energy, and free energy at 200, 300 and 400 °C with each gas at 1 bar, in eV": {"rev-vdW-DF2": [-0.01, -1.2, -1.38, -1.57], "r²SCAN+rVV10": [0.08, -1.11, -1.29, -1.48], "optB88-vdW": [0.03, -1.17, -1.35, -1.53], "RPBE": [0.6, -0.59, -0.77, -0.96]}, "agreement": "The functionals agree on the sign at 300 °C, where they differ by up to 0.61 eV, or 51% of its mean size."}}, "decomposition_in_the_gas": {"method": "Single points in Gaussian bases in our DFT code, on PBE0-D3(BJ) structures, for the single steps that a search with the learned potential OrbMol-v2 found likeliest. Saddles have transition-state theory's rates, and bonds that break without one a ceiling, from rejoining at every collision. The rates are for 10 Pa of the vapour in 100 Pa of N2, and are forward ones alone, so less is lost where the products rejoin. Surfaces, chains and routes of several steps aren't counted, and can be far faster. Against 5 measured rates of silanes' and aluminium alkyls' eliminations at high pressure, the rates were off by a mean factor of 18.1 in ωB97M-V, 19.8 in PBE0-D3(BJ) and 86.0 in r²SCAN-D4. As free-energy barriers, in ωB97M-V, 8 differences between them of over 0.2 eV (0.68 on average) were 29% off, and 100% had the right sign. So ωB97M-V missed our pass mark (tenfold, with differences under 50% off and 85% right in sign). No transition metal's rate was checked, nor the slowing at low pressure. These rates aren't in the simulation.", "TiCl4": {"fastest_at_400_°C": "TiCl4 → TiCl3 + Cl", "log10 of a ceiling on the calculated channels' forward rate per second at 200, 300 and 400 °C": {"ωB97M-V": [-22.1, -15.8, -11.4], "PBE0-D3(BJ)": [-23.9, -17.2, -12.6], "r²SCAN-D4": [-27.6, -20.2, -15.1], "ωB97M(2)": [-24.8, -17.9, -13.2], "CCSD(T)": [-24.4, -17.6, -13.0]}}, "SiH3CH3": {"fastest_at_400_°C": "SiH3CH3 → SiHCH3 + H2", "doubts": ["This molecule is one of the check's. At 915 °C and high pressure, ωB97M-V's rate for single molecules is 1.8 times too slow."], "log10 of the calculated channels' forward rate per second at 200, 300 and 400 °C": {"ωB97M-V": [-14.1, -9.2, -5.7], "PBE0-D3(BJ)": [-12.9, -8.2, -4.9], "r²SCAN-D4": [-12.6, -7.9, -4.7], "ωB97M(2)": [-15.1, -10.0, -6.4], "CCSD(T)": [-14.6, -9.5, -6.0]}}}}, "simulated_growth": {"about": "Simulated every 25 °C. Growth is the metal's atoms a nm² in the last cycle, and counts from 0.15. It's unlimited, as in chemical vapour deposition, if it's over 30 or if a dose of the precursor by itself still deposits over a quarter as much after 200 to 1,900 s of it, on the shared steps, which lack any traps or routes that this cycle's add. That deposit may then still be changing, by tenfold or more. What one reactant deposits otherwise is named at about that share, and etching is a net loss of the metal. Such rates assume an endless supply of gas. Self-limited growth needn't be saturated, since the cycle may clear the residues that stop a reactant by itself. A window is where growth is self-limited, the metal's share of the deposit is within 9 at.% of the film's, the precursor doesn't go on depositing with its residues, and no foreign solid is named. One is named only if it's favoured at the end of every dose (in unlimited growth, of the precursor's), among the elements and the incomplete set of compounds, nearly all binary, that were calculated. The face also has to hold over one atom a nm² of each of its foreign elements, even if only in whole ligands, so a solid may be favoured within a window too. Of several, the one that gains most for each of its atoms is named, though another may be more stable. All four functionals put every checked deposition from a halide, a carbonyl or RuO4 too far uphill, by about half of its enthalpy's mean size, so a lack of growth, or etching, may be false even where they agree.", "rev-vdW-DF2": {"outcomes": {"50 to 75 °C": "no growth of TiSi2, with solid SiC favoured", "100 to 175 °C": "no growth of TiSi2, with solid TiC favoured", "200 to 225 °C": "no growth of TiSi2, with solid SiC favoured", "250 to 400 °C": "no growth of TiSi2, with solid C favoured", "425 to 650 °C": "self-limited growth, with solid C favoured"}, "°C": [100, 150, 200, 250, 300, 350, 400], "Ti in a cycle": [0, 0, 0, 0, 0, 0.007, 0.086], "Si in a cycle": [0, 0, 0, 0, 0, 0.014, 0.17], "Ti from the precursor alone": [0, 0.0095, 0, 0, -0.011, -0.022, "etches all within reach"], "still_changing_in_the_last_cycle": "200 °C", "at_400_°C_where_the_cycles_give_no_growth": {"left_on_each_nm2": {"Si*": 15, "C2*": 5.4, "C*": 0.67}, "most_limiting_step": "C2H2* → C2H2(g), in the dose and purge of SiH3CH3. Its barrier on the bare face is 2.42 eV. Made ten times faster both ways, it raises the growth a few cycles later from 0.086 to 0.39, the most of 14 tried that pile up no residue. Over the last 20 of 200 more cycles the mean growth is 0.39 with that haste, and 0.086 without."}}, "r²SCAN+rVV10": {"outcomes": {"50 °C": "no growth of TiSi2", "75 to 300 °C": "no growth of TiSi2, with solid SiC favoured", "325 to 650 °C": "no growth of TiSi2, with solid C favoured"}, "°C": [100, 150, 200, 250, 300, 350, 400], "Ti in a cycle": [0, 0, 0, 0, 0, 0, 0], "Si in a cycle": [0, 0, 0, 0, 0, 0, 0], "Ti from the precursor alone": [0, 0, 0.0058, -0.04, -0.024, "etches all within reach", "etches all within reach"], "at_400_°C_where_the_cycles_give_no_growth": {"left_on_each_nm2": {"Si*": 15, "C2*": 7.1, "C*": 0.27, "SiCH3*": 0.09}, "most_limiting_step": "TiCl* → Ti* + Cl*, in the dose and purge of TiCl4. Its barrier on the bare face is 1.35 eV. Made ten times faster both ways, it raises the growth a few cycles later from 4.8e-06 to 4.4e-05, the most of 22 tried that pile up no residue. Over the last 20 of 200 more cycles the mean growth is 5.6e-05 with that haste, and 6.2e-06 without. It makes a bare adatom, which real growth may not need."}}, "optB88-vdW": {"outcomes": {"50 to 225 °C": "no growth of TiSi2, with solid SiC favoured", "250 to 400 °C": "no growth of TiSi2, with solid C favoured", "425 to 625 °C": "self-limited growth, with solid C favoured", "650 °C": "self-limited growth, with solid C favoured; a dose converts or removes nearly all of the main solid within reach, so the amounts may depend on that assumed depth"}, "°C": [100, 150, 200, 250, 300, 350, 400], "Ti in a cycle": [0, 0, 0, 0, 0, 0, 0.1], "Si in a cycle": [0, 0, 0.0073, 0, 0, 0.0092, 0.21], "Ti from the precursor alone": [0, 0.015, 0, 0, -0.019, "etches all within reach", "etches all within reach"], "at_400_°C_where_the_cycles_give_no_growth": {"left_on_each_nm2": {"Si*": 14, "C2*": 3.0, "C*": 1.9, "SiCH3*": 0.39}, "most_limiting_step": "TiCl* → Ti* + Cl*, in the dose and purge of TiCl4. Its barrier on the bare face is 1.20 eV. Made ten times faster both ways, it raises the growth a few cycles later from 0.1 to 0.47, the most of 13 tried that pile up no residue. Over the last 20 of 200 more cycles the mean growth is 0.47 with that haste, and 0.1 without. It makes a bare adatom, which real growth may not need."}}, "RPBE": {"outcomes": {"50 to 325 °C": "no growth of TiSi2", "350 to 375 °C": "no growth of TiSi2, with solid TiC favoured", "400 °C": "no growth of TiSi2, with solid SiC favoured", "425 to 600 °C": "no growth of TiSi2, with solid C favoured", "625 to 650 °C": "no growth of TiSi2, with solid SiC favoured"}, "°C": [100, 150, 200, 250, 300, 350, 400], "Ti in a cycle": [0, 0, 0, 0, 0, 0, 0], "Si in a cycle": [0, 0, 0, 0, 0.0052, 0.014, 0.022], "Ti from the precursor alone": [0, 0, 0, 0, 0, 0, 0], "still_changing_in_the_last_cycle": "400 to 425 and 550 °C", "at_400_°C_where_the_cycles_give_no_growth": {"left_on_each_nm2": {"Si*": 3.8, "C*": 3.2}, "most_limiting_step": "None was confirmed. Making Cl* + H* → HCl* ten times faster both ways raises the growth a few cycles later from -2.9e-07 to 5.2e-06, the most of 12 tried that pile up no residue, but that gain fades. Over the last 20 of 200 more cycles the mean growth is 1.3e-07 with that haste, and 1.3e-07 without. No other step was followed so long."}}, "rev-vdW-DF2, if every adsorbate crowds every other": {"50 to 75 °C": "no growth of TiSi2", "100 to 125 °C": "no growth of TiSi2, with solid SiC favoured", "150 to 250 °C": "no growth of TiSi2, with solid C favoured", "275 to 350 °C": "no growth of TiSi2, with solid SiC favoured", "375 °C": "self-limited growth, with solid SiC favoured", "400 °C": "self-limited growth, with solid C favoured", "425 to 500 °C": "self-limited growth", "525 °C": "etching", "550 to 650 °C": "no growth of TiSi2"}, "rev-vdW-DF2, if a metal atom can join or leave the film with one halogen, as at a kink": {"50 to 75 °C": "no growth of TiSi2, with solid SiC favoured", "100 to 175 °C": "no growth of TiSi2, with solid TiC favoured", "200 to 225 °C": "no growth of TiSi2, with solid SiC favoured", "250 to 350 °C": "no growth of TiSi2, with solid C favoured", "375 to 650 °C": "self-limited growth, with solid C favoured"}}, "one_simulated_cycle": {"about": "Cycle 22 of rev-vdW-DF2's simulation at 425 °C, on each nm². Only the largest amounts are given.", "doses": [{"dose": "TiCl4", "gases_given_off_less_taken_up": {"TiCl4(g)": -0.87, "SiCl2(g)": 0.7, "TiCl3(g)": 0.69}, "left_after_its_purge": {"Si*": 14, "C2*": 5.0, "C*": 0.84}, "change_in_solids": {"TiSi2(s)": 0.18}}, {"dose": "SiH3CH3", "gases_given_off_less_taken_up": {"H2(g)": 2.7, "SiH3CH3(g)": -1.1, "C2H2(g)": 0.53}, "left_after_its_purge": {"Si*": 15, "C2*": 5.0, "C*": 0.84}, "change_in_solids": {}}]}, "simulated_window_up_to_400_°C": {"rev-vdW-DF2": "none", "r²SCAN+rVV10": "none", "optB88-vdW": "none", "RPBE": "none", "agreement": "No functional has one.", "rev-vdW-DF2, if every adsorbate crowds every other": "none", "rev-vdW-DF2, if a metal atom can join or leave the film with one halogen, as at a kink": "none"}}